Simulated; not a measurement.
{"formula": "Au3VSe4", "space_group": "P-43m", "property": "band gap", "method": {"name": "HSE06, without phonons or spin–orbit coupling, but for the values that name the coupling", "program": "dft", "known_error": "We have no test on such crystals, and in our tests on other compounds of early transition metals HSE06 was usually wider than the measured gap, mostly an edge of absorption, by 0.4 to 1.0 eV."}, "notes": ["HSE06's band edges were sought on its k-mesh, at points where the ground state's bands lie at or near their edges, and where its own levels pointed to a narrower gap. So a place that symmetry doesn't fix is usually taken from those bands, and is only rough.", "The change that spin–orbit coupling makes to the gap is from HSE06 made self-consistent with it.", "Coordinates of k are in the reciprocal axes of the conventional cell."], "structure": {"cell": {"a": 5.952}, "sites": [["Au", "3c", 0, 0.5, 0.5], ["V", "1b", 0.5, 0.5, 0.5], ["Se", "4e", 0.2642, 0.2642, 0.2642]], "relaxed_in": "r²SCAN+rVV10", "starting_structure": "a calculated one from the Alexandria database"}, "values": {"band_gap_eV": 1.39, "gap_type": "indirect", "valence_top_at": "R", "conduction_bottom_at": "near k = (0.2, 0, 0)", "least_direct_gap_eV": 1.59, "least_direct_gap_at": "near k = (0.5, 0.5, 0.28)", "band_gap_with_spin_orbit_eV": 1.4, "least_direct_gap_with_spin_orbit_eV": 1.61}, "ground_state": {"method": "r²SCAN+rVV10", "program": "dft", "energy_above_hull_meV_per_atom": 159, "band_gap_eV": 0.72, "band_gap_with_spin_orbit_eV": 0.73, "magnetic_order": "none"}, "run_times": {"this_property": ["HSE06 single point with band energies, 2 runs (8 atoms): 16 s (3×3×3 k-mesh, bands at 4 k-points) and 39 s (5×5×5 k-mesh, bands at 5 k-points) on 16 vCPUs (AMD EPYC).", "HSE06+SOC single point with band energies (8 atoms, 3×3×3 k-mesh, bands at 4 k-points): 1.9 min on 16 vCPUs (AMD EPYC).", "Together these used 44 vCPU-minutes."]}}